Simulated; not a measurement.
{"formula": "LaPd4Te2", "space_group": "P4_2/mnm", "property": "plasma frequency and Fermi velocity", "method": {"name": "r²SCAN", "program": "The DFT code and BoltzTraP2 26.3.1", "known_error": "In our tests on 28 metals, its plasma frequencies missed the measured ones by 13% in the median and were mostly too high, most of all in the magnets Fe and FeSn, at 1.7 and 2.6 times the measured."}, "notes": ["BoltzTraP2 interpolated the bands from 495 irreducible k-points. The sums over the Fermi surface are at 300 K, without spin–orbit coupling. The plasma frequency is Drude's, unscreened. All electrons are taken to have one mean free path λ, which isn't calculated. Correlations that make electrons heavier are left out."], "values": {"plasma_frequency_eV": 2.4, "rms_fermi_velocity_1e5_m_per_s": 2.74, "resistivity_times_mean_free_path_1e-16_ohm_m2": 27.5, "lowest_plasma_frequency_eV": 1.62, "highest_plasma_frequency_eV": 3.47, "resistivity_times_mean_free_path_along_best_axis_1e-16_ohm_m2": 15.4, "resistivity_times_mean_free_path_along_worst_axis_1e-16_ohm_m2": 45.5}, "structure": {"cell": {"a": 8.071, "c": 4.36}, "sites": [["La", "2a", 0, 0, 0], ["Pd", "8i", 0.1471, 0.598, 0], ["Te", "4f", 0.2831, 0.2831, 0]], "relaxed_in": "r²SCAN", "starting_structure": "a calculated one from the Alexandria database"}, "ground_state": {"method": "r²SCAN", "program": "dft", "energy_above_hull_meV_per_atom": 0, "magnetic_order": "none"}, "notes_on_the_results": {"notes": ["The plasma frequency is 1.62 eV in the ab plane and 3.47 along c, with a root mean square of 2.40. On their own k-mesh, these sums have 0.60 states per eV and atom at the Fermi level.", "The resistivity times λ is 45.5 × 10⁻¹⁶ Ω m² in the ab plane and 15.4 along c, with a harmonic mean of 27.5."]}, "run_times": {"this_property": ["r²SCAN single point with band energies, 7 runs (14 atoms, 160 k-points): from 10 s (bands at 40 k-points) to 33 s (bands at 320 k-points) on 16 vCPUs (AMD EPYC), summing to 2.8 min.", "BoltzTraP2, band interpolation and Boltzmann transport, 4 runs (14 atoms, 6 bands): from 3 s (40 irreducible k-points) to 4 s (495 irreducible k-points) on 4 vCPUs (Intel Xeon), summing to 13 s.", "Together these used 46 vCPU-minutes."]}}